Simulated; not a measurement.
{"conductor": "Mo (bcc)", "grain_boundary": "asymmetric 48.9° boundary (1 -4 0)/(-10 -2 7) (Σ51)", "guest": "O", "series": ["One O atom in each repeat of the asymmetric 48.9° boundary (1 -4 0)/(-10 -2 7) (Σ51) of Mo (bcc)"], "method_of_the_energies": "Plane-wave PAW DFT in our DFT code, at 0 K, without vibrations or spin–orbit coupling. The periodic cell has 257 atoms, and two boundaries about 17 Å apart, which an inversion makes alike. r²SCAN relaxed its atoms (to 0.015 eV/Å, on a coarser mesh, and without the program's test for saddles) and its third vector. The energies are single points on a mesh of 16 k-points in the whole zone, in a single layer along the normal, with a Gaussian smearing of 0.15 eV extrapolated to none, and with the search for lower electronic states on. Those in PBEsol and RPBE are on r²SCAN's structures, scaled evenly to each method's own bulk volume. The plane waves fade out smoothly around 540 eV in r²SCAN, 510 eV in PBEsol and 510 eV in RPBE. The segregation energy is the cost of moving the guest to the boundary from the perfect crystal, so a negative one favours the boundary. In the perfect crystal the guest has the lowest of 3 forms that r²SCAN relaxed, in holes that a learned potential proposed or in an atom's place. That cell is fixed, and has 144 sites and 64 k-points. Any of the host's atoms that are gained or lost count at the bulk's energy. The clean boundary has the same cutoffs and k-points.", "method_of_the_resistance": "Landauer transmission at zero bias between two semi-infinite perfect crystals, from plane-wave PAW DFT in our DFT code, in r²SCAN, PBEsol and LAK (the meta-GGA of Lebeda, Aschebrock and Kümmel), all on one structure. The junction's potential comes from a slab of 364 atoms, with about 15 Å or more of each crystal, k-points that span 38 Å or more, a Gaussian smearing of 0.1 eV and no search for lower electronic states. Each crystal's potential comes from a bulk run of its own. The plane waves fade out smoothly around 540 eV in r²SCAN, 510 eV in PBEsol and 570 eV in LAK. The conductance per area, G, is averaged over the electrons' energies at 300 K, with the atoms at rest, and is summed over 42 inequivalent k-points in r²SCAN, on a fixed mesh of 10×8. With G₁ and G₂ the perfect crystals' ballistic conductances, the specific resistance is 1/G − (1/G₁ + 1/G₂)/2, a formula that takes the arriving electrons' directions to be randomised. 1 fΩ m² is 10⁻¹⁵ Ω m². The junction is one boundary of the periodic cell, cut midway to the next on each side, and not relaxed again. The program's second, refined self-consistent run was left out.", "structure_found_by": "The clean boundary is the lowest that r²SCAN relaxed after a search on learned potentials. The learned potential PET-MAD relaxed one O atom in each of 209 of the boundary's holes, which gave 121 unlike sites that lie within 4 Å of its plane and beside a disturbed atom. This series takes that potential's three lowest, and others spread evenly over its ranks. This one was number 1 from the lowest, and r²SCAN relaxed it, with no annealing. The guests repeat with the cell.", "tests": "For three lone O and C atoms at such boundaries in Ru and Cu, finer meshes at the boundary changed the segregation energy by at most 0.025 eV (2.5%). A finer sum over k-points, with 15 Å of each crystal in place of 11, changed the added resistance by at most 3% of itself. Thicker grains weren't tested with a guest. Without one, grains about 1.7 times as thick changed the resistance by 7% in MoSi2, by 4% in Cu and by under 2% in seven other conductors. On 15 ordered grain boundaries in 11 conductors, 25 Å of each crystal in the slab changed the resistance by at most 0.5%. As a second code, SIESTA with TBtrans repeated 21 of our smaller general boundaries and faults in PBEsol, on the same structures and by the same formula. Of those, 9 had guests, and all were drawn at random. Our DFT code's whole resistance differed from SIESTA's by a median 0.9%, and by at most 19%.", "lab_check": "We found no usable measurement of what a known amount of an impurity adds to a boundary's resistance. On elemental metals' clean boundaries this method missed its lab check, as in earlier studies, since real polycrystals resisted up to several times as much. These energies haven't been compared with measurements.", "geometry": {"chosen": "At random, from the boundaries with unlike planes on the two sides that fit a small periodic cell, are turned by over 15° and lie over 10° from a symmetric one, leaving out those near Σ3 to Σ11. It stands for a general boundary, but isn't a draw from a real film's.", "lower grain": {"plane": "(1 -4 0)", "along_x": "[0 0 -1]"}, "upper grain": {"plane": "(-10 -2 7)", "along_x": "[-1 -2 -2]"}, "disorientation_deg": 48.9, "that_smallest_equivalent_rotation's_axis_from_the_boundary's_normal_deg": 46, "sigma": 51, "largest_strain_of_either_grain_in_the_plane_percent": 0.0, "r²SCAN_lattice_constants_A": [3.151, 3.151, 3.151]}, "guests_per_nm2": 0.81, "segregation_energy_eV": {"r²SCAN": -2.91, "PBEsol": -2.9, "RPBE": -2.75}, "resistance": {"r²SCAN": {"specific_resistance_fOhm_m2": 1.07, "conductance_per_fOhm_m2": 0.5277, "perfect_crystal's_ballistic_conductance_per_fOhm_m2": {"lower grain": 1.24, "upper grain": 1.18}, "percent_of_channels_reflected": {"lower grain": 57.6, "upper grain": 55.4}, "percent_that_must_reflect_for_want_of_a_channel_at_the_same_wavevector_of_this_cell": {"lower grain": 9.0, "upper grain": 4.0}, "change_in_the_resistance_on_every_other_k_point_percent": 1.0}, "PBEsol": {"specific_resistance_fOhm_m2": 1.03, "conductance_per_fOhm_m2": 0.5482, "perfect_crystal's_ballistic_conductance_per_fOhm_m2": {"lower grain": 1.28, "upper grain": 1.22}, "percent_of_channels_reflected": {"lower grain": 57.3, "upper grain": 55.2}, "percent_that_must_reflect_for_want_of_a_channel_at_the_same_wavevector_of_this_cell": {"lower grain": 9.0, "upper grain": 4.0}, "change_in_the_resistance_on_every_other_k_point_percent": 1.4}, "LAK": {"specific_resistance_fOhm_m2": 1.13, "conductance_per_fOhm_m2": 0.5045, "perfect_crystal's_ballistic_conductance_per_fOhm_m2": {"lower grain": 1.2, "upper grain": 1.14}, "percent_of_channels_reflected": {"lower grain": 57.8, "upper grain": 55.8}, "percent_that_must_reflect_for_want_of_a_channel_at_the_same_wavevector_of_this_cell": {"lower grain": 9.0, "upper grain": 4.0}, "change_in_the_resistance_on_every_other_k_point_percent": 0.7}}, "its_range_across_methods_as_percent_of_their_mean": 9.3, "resistivity_that_one_such_boundary_across_a_line_every_10_nm_would_add_uOhm_cm": {"r²SCAN": 10.7, "PBEsol": 10.3, "LAK": 11.3}, "the_clean_boundary": {"r²SCAN_energy_J_m2": 2.24, "specific_resistance_fOhm_m2": {"r²SCAN": 1.02, "PBEsol": 0.982, "LAK": 1.07}}, "added_resistance": {"fOhm_m2": {"r²SCAN": 0.052, "PBEsol": 0.044, "LAK": 0.06}, "as_percent_of_the_clean": {"r²SCAN": 5.1, "PBEsol": 4.5, "LAK": 5.6}, "agreement": "Every method has the resistance rise.", "fOhm_m2_on_every_other_k_point": {"r²SCAN": 0.056, "PBEsol": 0.046, "LAK": 0.061}}, "the_boundary": {"about": "In r²SCAN, against the perfect crystal with as many atoms. An atom is disturbed if its dozen or so nearest neighbours lie, as a root mean square, over 0.27 Å from their places on either side. Those counts, the distances and the holes are of the host's atoms alone. A guest's neighbours reach to 1.25 times its shortest bond to another element, allowing for the atoms' sizes.", "guests": [{"height_over_the_boundary's_plane_A": 0.3, "neighbours_A": [["Mo", 2.1], ["Mo", 2.11], ["Mo", 2.12], ["Mo", 2.14], ["Mo", 2.27]], "Voronoi_volume_A3": 12.4, "Bader_charge_e": -1.24}], "the_guest_in_the_bulk": {"sort": "an added atom", "neighbours_A": [["Mo", 1.94], ["Mo", 1.94], ["Mo", 2.12], ["Mo", 2.2], ["Mo", 2.28], ["Mo", 2.42]], "Voronoi_volume_A3": 9.8, "Bader_charge_e": -1.28}, "farthest_that_a_host_atom_moved_A": 0.21, "with_the_guests": {"repeat's_area_A2": 122.8, "excess_volume_A3_per_A2": 0.29, "disturbed_atoms_per_nm2": 34.2, "thickness_of_their_layer_A": 6.2, "change_in_pairs_within_3.8_A_per_nm2": {"Mo–Mo": -10.6}, "shortest_distances_A": {"Mo–Mo": {"here": 2.44, "in_the_bulk": 2.73}}, "roomiest_hole's_distance_to_its_atoms_A": {"here": 2.23, "in_the_bulk": 1.76}}, "clean": {"repeat's_area_A2": 122.8, "excess_volume_A3_per_A2": 0.25, "disturbed_atoms_per_nm2": 34.2, "thickness_of_their_layer_A": 6.2, "change_in_pairs_within_3.8_A_per_nm2": {"Mo–Mo": -9.0}, "shortest_distances_A": {"Mo–Mo": {"here": 2.43, "in_the_bulk": 2.73}}, "roomiest_hole's_distance_to_its_atoms_A": {"here": 2.2, "in_the_bulk": 1.76}}}, "structure": {"repeat_in_the_plane_A": [[9.4523, 0.0, 0.0], [0.0, 12.991, 0.0]], "lower_crystal": {"fills_the_heights_below_A": 0.0, "vectors_A": [[-3.1508, 0.0, 0.0], [0.0, -12.991, 0.0], [1.5754, -4.9671, 0.3821]], "atoms_A": [["Mo", 5.514, 8.979, -0.191]]}, "atoms_between_A": [["Mo", 3.94, 4.01, 0.188], ["Mo", 7.091, 4.01, 0.195], ["Mo", 0.787, 4.009, 0.198], ["Mo", 8.662, 12.037, 0.566], ["Mo", 2.36, 12.038, 0.573], ["Mo", 5.511, 12.034, 0.578], ["Mo", 0.788, 7.072, 0.94], ["Mo", 3.941, 7.069, 0.949], ["Mo", 7.092, 7.065, 0.966], ["Mo", 2.363, 2.102, 1.339], ["Mo", 5.515, 2.097, 1.35], ["Mo", 8.665, 2.095, 1.359], ["Mo", 0.784, 10.132, 1.697], ["Mo", 3.934, 10.129, 1.704], ["Mo", 7.083, 10.124, 1.723], ["Mo", 2.365, 5.163, 2.082], ["Mo", 5.517, 5.153, 2.113], ["Mo", 8.666, 5.151, 2.125], ["Mo", 3.937, 0.187, 2.487], ["Mo", 7.087, 0.189, 2.494], ["Mo", 0.779, 0.187, 2.5], ["Mo", 8.663, 8.216, 2.858], ["Mo", 2.364, 8.224, 2.859], ["Mo", 5.517, 8.211, 2.874], ["Mo", 3.94, 3.249, 3.239], ["Mo", 7.091, 3.249, 3.256], ["Mo", 0.779, 3.242, 3.26], ["Mo", 8.652, 11.285, 3.613], ["Mo", 2.351, 11.286, 3.642], ["Mo", 5.502, 11.273, 3.644], ["Mo", 0.786, 6.313, 3.978], ["Mo", 3.955, 6.303, 4.002], ["Mo", 7.097, 6.298, 4.044], ["Mo", 2.341, 1.34, 4.39], ["Mo", 5.515, 1.331, 4.393], ["Mo", 8.662, 1.316, 4.438], ["Mo", 0.787, 9.386, 4.698], ["Mo", 3.925, 9.379, 4.743], ["Mo", 7.067, 9.354, 4.771], ["Mo", 2.374, 4.409, 5.062], ["Mo", 5.529, 4.415, 5.175], ["Mo", 8.661, 4.399, 5.201], ["Mo", 3.937, 12.423, 5.556], ["Mo", 7.06, 12.432, 5.562], ["Mo", 0.774, 12.432, 5.574], ["Mo", 2.409, 7.453, 5.869], ["Mo", 8.665, 7.457, 5.904], ["Mo", 5.531, 7.423, 5.939], ["Mo", 3.976, 2.459, 6.229], ["Mo", 7.082, 2.458, 6.24], ["Mo", 0.685, 2.477, 6.35], ["Mo", 8.587, 10.515, 6.546], ["Mo", 5.377, 10.472, 6.683], ["Mo", 2.332, 10.656, 6.774], ["Mo", 0.856, 5.65, 6.957], ["Mo", 3.971, 5.612, 7.109], ["Mo", 7.147, 5.523, 7.198], ["Mo", 2.481, 0.617, 7.408], ["Mo", 5.498, 0.614, 7.548], ["Mo", 0.896, 8.66, 7.562], ["Mo", 8.718, 0.442, 7.644], ["Mo", 3.931, 8.561, 7.739], ["Mo", 2.416, 3.613, 7.833], ["Mo", 7.035, 8.564, 7.86], ["Mo", 5.397, 3.577, 8.143], ["Mo", 6.766, 11.499, 8.436], ["Mo", 7.853, 2.724, 8.727], ["O", 7.051, 6.714, 8.931], ["Mo", 9.122, 7.144, 9.044], ["Mo", 9.042, 10.409, 9.119], ["Mo", 0.345, 4.602, 9.282], ["Mo", 0.958, 2.02, 9.377], ["Mo", 1.516, 12.361, 9.41], ["Mo", 2.588, 7.025, 9.476], ["Mo", 2.143, 9.759, 9.632], ["Mo", 4.158, 12.1, 9.741], ["Mo", 3.696, 1.722, 9.745], ["Mo", 3.212, 4.475, 9.985], ["Mo", 4.829, 9.434, 10.027], ["Mo", 5.251, 6.724, 10.039], ["Mo", 6.308, 1.298, 10.379], ["Mo", 5.802, 4.014, 10.583], ["Mo", 7.393, 9.031, 10.805], ["Mo", 6.885, 11.682, 10.869], ["Mo", 7.804, 6.212, 11.016], ["Mo", 8.902, 0.91, 11.163], ["Mo", 8.378, 3.583, 11.165], ["Mo", 0.528, 8.558, 11.429], ["Mo", 0.063, 11.287, 11.44], ["Mo", 1.038, 5.925, 11.573], ["Mo", 1.592, 3.213, 11.741], ["Mo", 2.148, 0.565, 11.792], ["Mo", 2.693, 10.891, 11.918], ["Mo", 3.183, 8.189, 12.007], ["Mo", 3.676, 5.58, 12.206], ["Mo", 4.225, 2.821, 12.329], ["Mo", 4.727, 0.202, 12.375], ["Mo", 5.246, 10.498, 12.54], ["Mo", 5.764, 7.836, 12.636], ["Mo", 6.286, 5.16, 12.883], ["Mo", 6.828, 2.439, 12.993], ["Mo", 7.353, 12.809, 13.127], ["Mo", 7.896, 10.083, 13.249], ["Mo", 8.403, 7.435, 13.335], ["Mo", 8.94, 4.75, 13.508], ["Mo", 0.021, 2.067, 13.615], ["Mo", 0.551, 12.407, 13.747], ["Mo", 1.081, 9.712, 13.853], ["Mo", 1.579, 7.056, 13.974], ["Mo", 2.117, 4.376, 14.117], ["Mo", 2.644, 1.697, 14.242], ["Mo", 3.172, 12.022, 14.345], ["Mo", 3.685, 9.352, 14.468], ["Mo", 4.203, 6.689, 14.61], ["Mo", 4.73, 4.002, 14.747], ["Mo", 5.254, 1.321, 14.876], ["Mo", 5.782, 11.646, 14.982], ["Mo", 6.3, 8.972, 15.106], ["Mo", 6.836, 6.3, 15.246], ["Mo", 7.364, 3.608, 15.4], ["Mo", 7.897, 0.94, 15.527], ["Mo", 8.419, 11.255, 15.641], ["Mo", 8.941, 8.586, 15.772], ["Mo", 0.014, 5.912, 15.89], ["Mo", 0.541, 3.234, 16.042], ["Mo", 1.073, 0.562, 16.158], ["Mo", 1.587, 10.883, 16.276], ["Mo", 2.112, 8.207, 16.399], ["Mo", 2.637, 5.53, 16.53]], "upper_crystal": {"fills_the_heights_above_A": 16.594, "vectors_A": [[9.4523, 0.0, 0.0], [0.0, 12.991, 0.0], [0.5251, -2.6746, 0.1274]], "atoms_A": [["Mo", 2.637, 5.53, 16.53]]}}, "run_times": ["relaxations of the guest in the boundary's holes, on the learned potential PET-MAD (257 atoms): 922 s on 32 vCPUs (AMD EPYC).", "r²SCAN relaxation of the boundary with its guest, in our DFT code (257 atoms): 21 s on one H200.", "r²SCAN single points of the grains' perfect crystals, in our DFT code, 2 runs (1 atoms): 8 to 14 s each on one H200.", "r²SCAN relaxation of the clean boundary, in our DFT code (255 atoms): 17 s on one H200.", "relaxations of the guest in the perfect crystal's holes, on the learned potential PET-MAD (145 atoms): 72 s on 32 vCPUs (AMD EPYC).", "r²SCAN relaxation of the guest in the perfect crystal, in our DFT code, 3 runs (144 to 145 atoms): 22 to 33 s each on one H200.", "r²SCAN single point of the perfect supercell, in our DFT code, 2 runs (144 atoms): 8 to 79 s each on one H200.", "r²SCAN single point of the guest in the perfect crystal, in our DFT code (145 atoms): 90 s on one H200.", "PBEsol relaxation of the bulk, in our DFT code (1 atoms): 7 s on 16 vCPUs (AMD EPYC).", "PBEsol single point of the guest in the perfect crystal, in our DFT code (145 atoms): 57 s on one H200.", "PBEsol single point of the perfect supercell, in our DFT code (144 atoms): 38 s on one H200.", "RPBE relaxation of the bulk, in our DFT code (1 atoms): 9 s on 16 vCPUs (AMD EPYC).", "RPBE single point of the guest in the perfect crystal, in our DFT code (145 atoms): 58 s on one H200.", "RPBE single point of the perfect supercell, in our DFT code (144 atoms): 38 s on one H200.", "r²SCAN single point of the bicrystal with its guests, in our DFT code (257 atoms): 136 s on one H200.", "PBEsol single point of the bicrystal with its guests, in our DFT code (257 atoms): 85 s on one H200.", "PBEsol single points of the grains' perfect crystals, in our DFT code (1 atoms): 10 s on one H200.", "RPBE single point of the bicrystal with its guests, in our DFT code (257 atoms): 75 s on one H200.", "RPBE single points of the grains' perfect crystals, in our DFT code (1 atoms): 11 s on one H200.", "r²SCAN single point of the bicrystal, in our DFT code (255 atoms): 132 s on one H200.", "PBEsol single point of the bicrystal, in our DFT code (255 atoms): 97 s on one H200.", "RPBE single point of the bicrystal, in our DFT code (255 atoms): 71 s on one H200.", "r²SCAN transmission in our DFT code, 2 runs (363 to 364 atoms): 369 to 380 s each on one H200.", "PBEsol transmission in our DFT code, 2 runs (363 to 364 atoms): 322 to 326 s each on one H200.", "LAK transmission in our DFT code, 2 runs (363 to 364 atoms): 389 to 409 s each on one H200.", "r²SCAN relaxation of the boundary with its guests taken out again, in our DFT code (255 atoms): 20 s on one H200."]}